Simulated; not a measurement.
{"film": "ZrAl3", "face": "D0₂₃-ZrAl₃(110)", "precursor": "Zr(CH3)2Cp2", "co_reactants": ["Al(CH3)3"], "abbreviations": {"CpH": "cyclopentadiene, C5H6", "Cp": "cyclopentadienyl, C5H5"}, "about": "A calculated cycle of thermal atomic layer deposition (ALD), in growth on one face of the film itself, so it says nothing of nucleation on another material. Its values are calculated, and use a measurement only where they say so. The precursor and the process may never have been tried, and volatility wasn't calculated. * marks an adsorbed species, (g) a gas and (s) a solid. Formulas show which atoms are joined, and no multiple bonds.", "caveat": "In rev-vdW-DF2's tests of this slab with Cl, CO and an adatom, a finer k-mesh than the energies' moved an energy of adsorption by up to 0.03 eV (1.9%), a wider cell (where the site was the same) by 0.01 eV (0.7%), and more held layers by 0.05 eV (3.6%), where the percentages are of those energies' mean size. The film is taken to be this form of the crystal, though it may grow in another, or be amorphous.", "series": ["Thermal ALD on D0₂₃-ZrAl₃(110) with Al(CH3)3, in which the metal's precursor changes", "Thermal ALD on D0₂₃-ZrAl₃(110) from Zr(CH3)2Cp2, in which the co-reactant changes", "Thermal ALD from Zr(CH3)2Cp2 and Al(CH3)3, in which the film or its face changes"], "conditions": "Zr(CH3)2Cp2 at 10 Pa for 2 s, then Al(CH3)3 at 100 Pa for 10 s, each followed by 5 s in vacuum. Single Al(CH3)3 units are in equilibrium with larger molecules, which are taken to land as such units with no barrier.", "method": {"slab": "The slab was cut from the crystal at rev-vdW-DF2's lattice (a = 4.007, c = 17.296 Å), and is 8.6 Å thick, with its lowest 57% of atoms held and Al outermost. In rev-vdW-DF2 it had the lowest surface energy of 26 endings of 5 low-index faces that aren't polar, each in its smallest cell, at chemical potentials midway between those of the film's equilibria with its two neighbouring solids.", "dft": "Plane-wave PAW DFT in our DFT code. Each adsorbed fragment and each step was calculated alone on a slab about 11 to 14 Å wide. Learned potentials proposed poses and paths, and rev-vdW-DF2 gave the structures and the adsorbates' harmonic vibrations. r²SCAN+rVV10, optB88-vdW and RPBE are single points on those. optB88-vdW is close kin to rev-vdW-DF2, so their agreement shows little. RPBE has no dispersion, and can leave a molecule unbound on those structures, which acts as a false barrier to its landing, so its kinetics means little for bulky precursors.", "network": "The steps were listed by rule: the loss of each ligand, the scissions of small fragments, chosen transfers of H and of ligands, and the ways to volatile products. A step outside that list may be faster. A metal complex or silane that any of our cycles doses is taken only in the pose in which it lands, even where a step makes it on the face. Some have a form that is lower by 0.2 to about 2 eV, so such a step can be far too slow. A larger ligand breaks down only by the one or two routes that a rough search with the learned potential PET-MAD found easiest, and takes H in one order. That choice matters: for one Ru precursor, adding other cycles' carbon fragments cut the growth 7 to 600 times, and the precursor's own deposition thousands of times. The co-reactant by itself runs on all this cycle's steps, which depend on the precursor's ligands, so its own deposit, and whether growth counts as self-limited, can differ greatly between cycles on one face.", "rates": "Harmonic transition-state theory, on the adsorbates' own modes less a saddle's lowest, with those under 50 cm⁻¹ raised to that, and ideal gases with their full entropy. There's no tunnelling, and equivalent paths count once. Diffusion and a molecule's landing in its adsorbed state are assumed to have no barrier. An atom joins or leaves a solid, with no barrier, as a bare adatom. On a flat face a lone one usually lies well above the solid, so the last ligand may leave more easily at a real step or island. A metal atom can also do so with one of the face's O, as at a kink, and in a further run with one halogen. Either can give etching, which may or may not be real. Where DFT's layers of a compound film's own elements, or of Al or Zn, gather into islands, atoms also pass straight between those and the solids, which can speed etching as well as growth, though a step's values are a lone adatom's. Other atoms first have to leave theirs.", "simulation": "Our own mean-field rate equations, with 15 sites a nm² and nothing fitted to measurements, ran from the clean face for up to 100 cycles. Residues can go on building up for thousands, so even a growth that isn't marked as still changing may later fall, or stop. By-products never return, one with a metal, Si or B but no C or H leaves no faster than its vapour pressure in that functional allows (where it isn't also a reactant, and the calculated solids and 100 Pa of O2 can make it up; RPBE's is often many powers of ten above the others', and can give false etching), and the face keeps its structure. In a cycle, residues stay on top and block the face, and a solid that their chemical potentials favour is only noted. The precursor was also run by itself, on the steps that all its cycles on this face share, and once more with its metal's carbides, nitrides, oxides and phosphides free to grow and one atomic layer of the film within reach. Any carbon of its own can also become graphite, with no barrier, in a third such run, and in no other. In those three its own O, and its N except on a nitride, are crowded as its other fragments are. No other solid has a surface of its own, so the model can miss the growth of an oxide that ends a real window. The cycles ended sooner only where they repeated exactly, or were very slow to integrate. Any others are marked as still changing if their deposit varied by over 5% plus 0.005 atoms a nm² in the last 30, unless they swing. A swing's mean can depend on the time steps. The metal and each calculated compound of the film's two elements can grow, with no barrier to nucleation or to mixing, though a bare metal atom reaches a compound only through its pure solid, and one atomic layer of the earlier film can react in each cycle, or in the whole of a reactant's run by itself. Many windows rest on that depth. Bare foreign adatoms that are under 1e-20 a site name no solid, unless the face also holds islands of them, or bare carbon chains.", "crowding": "A fragment's binding weakens as in DFT's layers of it, or of one with the same two or more atoms other than H, and steeply beyond the densest, which a small cell can make too sharp for a large ligand. Any other, and NH3, is raised by the layer's spreading pressure times its van der Waals footprint, and if it's volatile by at most its binding. Any attraction in DFT's layers is left out, unless single atoms gather into islands. A gas with a calculated vapour pressure counts as volatile above 1e-4 Pa, a sharp switch that can itself start or stop the growth. Only this cycle's own layers lend their curves, so another cycle on this face may crowd the same fragment differently. A molecule that may lie on top of the layer takes almost no room, so one that evaporates slowly can pile up past a layer. A metal complex's saddle is raised as its reactants are, and any other by the mean of its two sides. There are no hydrogen bonds between unlike species, so NH3 and H2O are hindered too much. In 5678 of our rev-vdW-DF2 calculations of a fragment or a saddle in a layer of another, made after this rule was chosen, the mean rise was 0.52 eV, and 0.80 eV by this rule, whose mean error was 0.50 eV (77% of the rises' mean size). 40% of those layers were of O, CO, Cl or F, and 75% on pure metals. A full layer can jam, since a step's products need their whole size in it, which can give a false lack of growth. Growth can be very sensitive to those sizes: making one residue 7% smaller cut one cycle's a hundredfold, and giving fragments that differ only in H their own sizes, in place of one, moved some onsets by over 200 K, in several functionals alike. The model also assumes that H crowds only H, that bare metal atoms crowd only each other, that a co-reactant's own O, N, halogen, Si, B, Al or Zn species crowd only each other (but for O beside a halide or oxide precursor), and that all the rest crowd each other. In DFT's layers those groups do crowd each other. The assumption stands in for a real layer's defects and for reactions on top of it, so the groups' amounts can add up to more than a real face holds. One further run has a single group. Where a layer was calculated in two cells, and its lone fragment binds more strongly in the wider one than in the narrower, that gain is left out, as is any smaller repulsion."}, "checks_against_measurements": ["This model missed our pass mark against published processes (70% of each outcome right, and temperatures within 50 K, better than guessing their median and 75% in order). So did an earlier version, whose cases guided its changes. It ran at its own doses, on flat faces, and is fitted to no case, but wasn't built blind to any. Growth counted, self-limited or not, at any temperature that the paper tried, unless one foreign solid stayed favoured. The figures are rev-vdW-DF2's. Its new cases are too few for a pass. Of 6 processes that grew the metal, it grew it in 3, but all of those are just old cases with one more dose. In 6 that grew an oxide or a nitride, it grew no metal, but nothing else either. For 7 precursors, its temperatures of decomposition were a mean 219 K from the published ones (42% of the absolute temperature; +162 K with its sign), or 120 K (23%; +40 K) if their carbon can become graphite, against 85 K for guessing their median. Many of the published ones are only upper bounds, and one is disputed. On the old cases, which are no test of the changes, it grew the metal in 19 of the 24 that did (RPBE in 4, and rev-vdW-DF2 in 2 if every adsorbate crowds every other), and wrongly in 3 of the 11 that didn't. It was off by 78 K (16%; +58 K) in 18 lowest reported temperatures of growth, against 47 K for guessing, and by 267 K (50%; +255 K) in 8 of decomposition, or 126 K (24%; +37 K) with graphite, against 86 K. Temperatures outside 50 to 650 °C count as those ends, and without graphite 9 of the 15 precursors didn't decompose below 650 °C. Most of the processes that grew the metal burn the ligands of Ru, Rh or Ir, and none confirms the model's growth from a chloride, or of a silicide or an aluminide.", "The model also missed our pass mark on published processes for Co, Cu, Ni, Pt, W and four nitrides, with no silicide or aluminide among them. They were listed beforehand, but the model was then changed after runs on closely related cycles, and a few weren't calculated. In rev-vdW-DF2 it grew the metal in 13 of 15 that did (7 if every adsorbate crowds every other, and 4 in RPBE), though two of those were only a Cu precursor's own decomposition. The count stayed at 13 until more of nitrogen's steps were added, which made it 14, but that came after these results had been seen, so the gain is no test. It grew the metal in just 2 of 12 more that had been set aside as poorer tests. It grew a conducting nitride in 2 of 10 that did, and only from 450 °C. Of 28 that gave an oxide, another nitride or nothing, it wrongly grew the conductor in 11 (4 with that crowding), and nothing in 14. With O₂ or O₃ as the only co-reactant, all 12 processes of Co, Cu, Ni and W really gave oxides, but it gave the metal in 7. It was off by a mean 122 K (23% of the absolute temperature; +89 K with its sign) in 11 lowest reported temperatures of growth, most of all on the nitrides, against 79 K for guessing their median. In 11 temperatures of decomposition, many only bounds and none on Cu or Ni, it was off by 264 K (51%; +264 K), or 135 K (26%; +84 K) with graphite, against 66 K. Those figures count as 650 °C the 2 that didn't grow below that, and the 7 that didn't decompose (1 with graphite).", "Against the tabulated enthalpies of 26 whole reactions of 12 precursors (halides, carbonyls and RuO₄), for each molecule of precursor, the mean absolute error was 1.57 eV (47% of the mean size) in rev-vdW-DF2, 1.59 (47%) in r²SCAN+rVV10, 1.94 (57%) in optB88-vdW and 1.76 (52%) in RPBE. Every one was too far uphill in every method, so the methods' spread doesn't show this error. VASP repeated three of them in all but RPBE, and was a further 0.05 to 0.36 eV uphill (2% to 13% of the error). In rev-vdW-DF2, 93 differences between them of over 0.3 eV (5.1 on average) were 15% off, and 95% had the right sign. So rev-vdW-DF2 missed our pass mark (0.5 eV and 15%). For 3 that burn two precursors' ligands, the mean absolute error was 5.53 eV (8.9% of the mean size) in rev-vdW-DF2, 4.46 (7.1%) in r²SCAN+rVV10, 5.67 (9.1%) in optB88-vdW and 4.88 (7.8%) in RPBE. So rev-vdW-DF2 missed our pass mark (the same).", "Against 15 barriers of small molecules on Ru, Rh, Ir and NiAl, derived from measurements (three are those of functionals that match molecular beams, one of them RPBE), the mean absolute error was 0.41 eV (46% of the mean size) in rev-vdW-DF2, 0.50 (55%) in r²SCAN+rVV10, 0.35 (39%) in optB88-vdW and 0.16 (18%) in RPBE. On average rev-vdW-DF2 put the 7 from the gas 0.56 eV (77%) too low, the 5 splittings on the surface 0.29 eV (31%) too low and the 3 recombinations 0.28 eV (22%) too high. In rev-vdW-DF2, 29 differences between them of over 0.2 eV (0.87 on average) were 58% off, and 86% had the right sign. So rev-vdW-DF2 missed our pass mark (0.2 eV and 25%, with differences under 50% off and 85% right in sign). RPBE met it. Trends between faces are barely tested. No measured case had a halogen, a precursor or a large ligand, or was on Mo or a silicide.", "Against 9 binding energies of H, O and small molecules on Ru, Rh and Ir, derived from measurements, the mean absolute error was 0.33 eV (29% of the mean size) in rev-vdW-DF2, 0.49 (43%) in r²SCAN+rVV10, 0.33 (29%) in optB88-vdW and 0.29 (25%) in RPBE. In rev-vdW-DF2, all of them were too strong. RPBE's error is mostly that of NH₃ and two alkanes, which it binds too weakly or not at all. In rev-vdW-DF2, 7 differences between them of over 0.2 eV (0.61 on average) were 25% off, and 100% had the right sign. So rev-vdW-DF2 missed our pass mark (0.2 eV and 25%, with differences under 50% off and 85% right in sign). Trends between faces are barely tested. No measured case had a halogen, a precursor or a large ligand, or was on Mo or a compound."], "this_network": {"fragments": 56, "steps": {"with a saddle": 79, "with no saddle on their lowest proposed path": 2, "with an estimated top": 3}, "layers": 11}, "how_steps_are_given": "Each functional's list is the reaction energy and the barrier (electronic, in eV), and log10 of the rate constant per second at 200, 300 and 400 °C. All are for the bare face, and count from reactants that lie apart, so crowding changes them. A rate is the constant times each reactant's coverage, and a landing's is for one site at its dose's pressure. The bonds and the prefactor are rev-vdW-DF2's, and the prefactor goes with the electronic barrier at 300 °C. The lists of fastest steps rank only scissions, chosen transfers and desorption, and not additions or most other reverse steps, which may be faster.", "cycle": {"simulation": "rev-vdW-DF2's at 400 °C", "outcome": "the cycles deposit an excess of the co-reactant's metal, with solid C favoured; the co-reactant by itself, from the clean face, goes on depositing its own metal", "route": "A closed route for one unit of film, which doesn't run at any useful rate. It's pieced together from the commonest steps in any of that simulation's cycles, with a preference for taking up a co-reactant and for ordinary by-products. It builds more of a large ligand than it takes up, by running that ligand's breakdown backwards. That is unlikely to be real, as the listed steps can make few other large molecules.", "net": {"reaction": "Zr(CH3)2Cp2(g) + 35/4 Al(CH3)3(g) → ZrAl3(s) + 19/4 Al(CH3)2Cp(g) + AlCp(g) + 75/4 H2(g)", "electronic energy, and free energy at 200, 300 and 400 °C with each gas at 1 bar, in eV": {"rev-vdW-DF2": [9.74, 0.81, -0.48, -1.79], "r²SCAN+rVV10": [11.85, 2.93, 1.64, 0.32], "optB88-vdW": [10.46, 1.54, 0.25, -1.06], "RPBE": [11.39, 2.46, 1.18, -0.14]}, "agreement": "The functionals disagree on the sign at 300 °C, where they differ by up to 2.12 eV, or 239% of its mean size."}, "doses": [{"dose": "Zr(CH3)2Cp2", "sum": "Zr(CH3)2Cp2(g) + 6 Al* → ZrAl3(s) + AlCp(g) + 2 Al(CH3)* + cyclo[CCCHCHCH]* + H2(g)", "steps": [{"step": "Zr(CH3)2Cp2(g) → Zr(CH3)2Cp2*", "rev-vdW-DF2": [-0.76, 0.0, 3.7, 3.7, 3.6], "r²SCAN+rVV10": [-0.85, 0.0, 3.7, 3.7, 3.6], "optB88-vdW": [-0.83, 0.0, 3.7, 3.7, 3.6], "RPBE": [0.2, 0.2, -4.5, -3.9, -3.4]}, {"step": "Zr(CH3)2Cp2* → Zr(CH3)Cp2* + CH3*", "rev-vdW-DF2": [-0.8, 0.63, 7.1, 8.2, 9.0], "r²SCAN+rVV10": [-0.68, 0.6, 7.4, 8.5, 9.2], "optB88-vdW": [-0.77, 0.6, 7.4, 8.5, 9.2], "RPBE": [-0.49, 0.52, 8.3, 9.2, 9.8], "bonds_at_the_saddle": "Zr–C 3.63 Å", "log10_prefactor": 13.7}, {"step": "Zr(CH3)Cp2* → ZrCp2* + CH3*", "rev-vdW-DF2": [-0.02, 0.48, 7.8, 8.7, 9.3], "r²SCAN+rVV10": [-0.01, 0.54, 7.2, 8.2, 8.9], "optB88-vdW": [0.05, 0.45, 8.1, 9.0, 9.5], "RPBE": [0.08, 0.44, 8.3, 9.1, 9.6], "bonds_at_the_saddle": "Zr–C 3.12 Å", "log10_prefactor": 12.9}, {"step": "ZrCp2* → Zr(Cp)* + (Cp)*", "rev-vdW-DF2": [-0.43, 0.32, 9.6, 10.2, 10.7], "r²SCAN+rVV10": [-0.42, 0.37, 9.1, 9.8, 10.3], "optB88-vdW": [-0.47, 0.26, 10.3, 10.8, 11.1], "RPBE": [-0.78, 0.04, 12.6, 12.7, 12.7], "bonds_at_the_saddle": "Zr–C 4.22 Å", "log10_prefactor": 13.0}, {"step": "Zr(Cp)* → Zr(cyclo[CCHCHCHCH])* + H*", "rev-vdW-DF2": [0.56, 1.76, -4.6, -1.7, 0.4], "r²SCAN+rVV10": [0.59, 1.84, -5.6, -2.5, -0.3], "optB88-vdW": [0.58, 1.83, -5.4, -2.3, -0.1], "RPBE": [0.76, 1.98, -7.0, -3.6, -1.2], "bonds_at_the_saddle": "C–H 1.61 Å", "log10_prefactor": 13.8}, {"step": "Zr(cyclo[CCHCHCHCH])* → Zr* + cyclo[CCHCHCHCH]*", "rev-vdW-DF2": [1.69, 2.29, -10.9, -6.7, -3.7], "r²SCAN+rVV10": [1.77, 2.48, -12.9, -8.3, -5.1], "optB88-vdW": [1.63, 2.25, -10.5, -6.3, -3.4], "RPBE": [1.57, 2.3, -10.9, -6.7, -3.8], "bonds_at_the_saddle": "Zr–C 3.70 Å", "log10_prefactor": 13.5}, {"step": "Al* + (Cp)* → Al(Cp)*", "rev-vdW-DF2": [0.04, 0.65, 5.8, 7.0, 7.8], "r²SCAN+rVV10": [-0.01, 0.72, 5.1, 6.4, 7.3], "optB88-vdW": [0.07, 0.67, 5.6, 6.8, 7.7], "RPBE": [-0.08, 0.67, 5.6, 6.8, 7.7], "bonds_at_the_saddle": "Al–C 2.47 Å", "log10_prefactor": 12.7}, {"step": "Al(Cp)* → AlCp(g)", "rev-vdW-DF2": [1.79, 1.79, -2.1, 1.0, 3.2], "r²SCAN+rVV10": [2.12, 2.12, -5.6, -1.9, 0.7], "optB88-vdW": [1.7, 1.7, -1.2, 1.8, 3.8], "RPBE": [1.19, 1.19, 4.3, 6.3, 7.7], "log10_prefactor": 16.7}, {"step": "cyclo[CCHCHCHCH]* → cyclo[CCCHCHCH]* + H*", "rev-vdW-DF2": [-0.02, 0.97, 3.9, 5.4, 6.5], "r²SCAN+rVV10": [-0.03, 0.94, 4.2, 5.6, 6.7], "optB88-vdW": [0.04, 1.06, 2.9, 4.6, 5.8], "RPBE": [0.32, 1.26, 0.8, 2.8, 4.3], "bonds_at_the_saddle": "C–H 1.59 Å", "log10_prefactor": 14.0}, {"step": "Al* + CH3* → Al(CH3)*", "times": "2", "rev-vdW-DF2": [-0.13, 0.67, 5.2, 6.4, 7.3], "r²SCAN+rVV10": [-0.23, 0.67, 5.3, 6.5, 7.3], "optB88-vdW": [-0.11, 0.71, 4.8, 6.1, 7.0], "RPBE": [-0.17, 0.74, 4.5, 5.9, 6.8], "bonds_at_the_saddle": "Al–C 2.36 Å", "log10_prefactor": 12.3}, {"step": "2 H* → H2*", "note": "Its top is the highest of several saddles.", "rev-vdW-DF2": [0.5, 1.0, 2.9, 4.7, 6.0], "r²SCAN+rVV10": [0.6, 1.1, 1.8, 3.8, 5.2], "optB88-vdW": [0.48, 1.07, 2.1, 4.1, 5.5], "RPBE": [0.38, 1.03, 2.6, 4.5, 5.8], "bonds_at_the_saddle": "H–H 1.08 Å", "log10_prefactor": 13.5}, {"step": "H2* → H2(g)", "rev-vdW-DF2": [0.06, 0.06, 11.4, 11.4, 11.3], "r²SCAN+rVV10": [0.05, 0.05, 11.5, 11.4, 11.4], "optB88-vdW": [0.07, 0.07, 11.3, 11.3, 11.2], "RPBE": [-0.01, 0.0, 12.1, 11.9, 11.8], "log10_prefactor": 11.9}, {"step": "Zr* → Zr(s)", "reaction_energy_eV": {"rev-vdW-DF2": -0.55, "r²SCAN+rVV10": -0.43, "optB88-vdW": -0.56, "RPBE": -0.34}}, {"step": "2/3 Zr(s) + Al* → 1/3 Zr2Al3(s)", "times": "3/2", "reaction_energy_eV": {"rev-vdW-DF2": -0.89, "r²SCAN+rVV10": -1.02, "optB88-vdW": -0.87, "RPBE": -0.86}}, {"step": "1/3 Zr2Al3(s) + Al* → 2/3 ZrAl3(s)", "times": "3/2", "reaction_energy_eV": {"rev-vdW-DF2": -0.47, "r²SCAN+rVV10": -0.51, "optB88-vdW": -0.44, "RPBE": -0.42}}]}, {"dose": "Al(CH3)3", "sum": "35/4 Al(CH3)3(g) + 2 Al(CH3)* + cyclo[CCCHCHCH]* → 19/4 Al(CH3)2Cp(g) + 6 Al* + 71/4 H2(g)", "steps": [{"step": "Al(CH3)3(g) → Al(CH3)3*", "times": "35/4", "rev-vdW-DF2": [-1.23, 0.0, 5.0, 4.9, 4.9], "r²SCAN+rVV10": [-1.44, 0.0, 5.0, 4.9, 4.9], "optB88-vdW": [-1.17, 0.0, 5.0, 4.9, 4.9], "RPBE": [-0.35, 0.0, 2.8, 2.4, 2.1]}, {"step": "Al(CH3)3* → Al(CH3)2* + CH3*, with no saddle by assumption", "times": "35/4", "note": "Many starts of Al(CH3)3* fell apart as they relaxed on the learned potential PET-MAD, so the simulation lets it split and rejoin with no saddle, beside any path that has one. DFT didn't test that.", "reaction_energy_eV": {"rev-vdW-DF2": 0.03, "r²SCAN+rVV10": 0.13, "optB88-vdW": 0.02, "RPBE": -0.11}}, {"step": "Al(CH3)2* → Al(CH3)* + CH3*", "times": "35/4", "rev-vdW-DF2": [-0.11, 0.01, 12.6, 12.7, 12.7], "r²SCAN+rVV10": [-0.11, 0.04, 12.3, 12.4, 12.4], "optB88-vdW": [-0.12, 0.0, 12.7, 12.7, 12.7], "RPBE": [-0.23, 0.0, 12.7, 12.7, 12.7], "bonds_at_the_saddle": "Al–C 2.52 Å", "log10_prefactor": 12.7}, {"step": "Al(CH3)* → Al* + CH3*", "times": "6", "rev-vdW-DF2": [0.13, 0.81, 3.8, 5.2, 6.2], "r²SCAN+rVV10": [0.23, 0.9, 2.8, 4.4, 5.5], "optB88-vdW": [0.11, 0.82, 3.6, 5.1, 6.1], "RPBE": [0.17, 0.91, 2.7, 4.3, 5.5], "bonds_at_the_saddle": "Al–C 2.36 Å", "log10_prefactor": 12.3}, {"step": "CH3* → CH2* + H*", "times": "75/4", "rev-vdW-DF2": [-0.19, 1.27, -0.1, 2.0, 3.5], "r²SCAN+rVV10": [-0.21, 1.28, -0.2, 1.9, 3.4], "optB88-vdW": [-0.19, 1.35, -0.9, 1.3, 2.9], "RPBE": [-0.04, 1.44, -1.8, 0.6, 2.3], "bonds_at_the_saddle": "C–H 1.62 Å", "log10_prefactor": 13.2}, {"step": "CH2* → CH* + H*", "times": "75/4", "rev-vdW-DF2": [0.4, 1.18, 2.0, 3.9, 5.3], "r²SCAN+rVV10": [0.32, 1.28, 0.9, 3.1, 4.6], "optB88-vdW": [0.4, 1.22, 1.6, 3.6, 5.0], "RPBE": [0.58, 1.36, 0.1, 2.4, 4.0], "bonds_at_the_saddle": "C–H 1.75 Å", "log10_prefactor": 14.3}, {"step": "2 CH* → C2H2*", "times": "15/2", "rev-vdW-DF2": [-0.13, 0.97, 2.0, 3.8, 5.0], "r²SCAN+rVV10": [-0.02, 1.27, -1.2, 1.1, 2.8], "optB88-vdW": [-0.02, 1.03, 1.3, 3.3, 4.6], "RPBE": [-0.18, 0.96, 2.1, 3.9, 5.1], "bonds_at_the_saddle": "C–C 2.19 Å", "log10_prefactor": 12.3}, {"step": "C2H2* → CHC* + H*", "times": "15/2", "rev-vdW-DF2": [0.8, 1.63, -2.1, 0.7, 2.7], "r²SCAN+rVV10": [0.99, 1.89, -4.8, -1.6, 0.7], "optB88-vdW": [0.78, 1.61, -1.8, 0.9, 2.8], "RPBE": [0.84, 1.67, -2.4, 0.4, 2.4], "bonds_at_the_saddle": "C–H 1.92 Å", "log10_prefactor": 15.1}, {"step": "CHC* + CH* → CHCHC*", "times": "15/4", "rev-vdW-DF2": [-0.54, 0.82, 3.9, 5.4, 6.5], "r²SCAN+rVV10": [-0.48, 0.86, 3.4, 5.1, 6.2], "optB88-vdW": [-0.48, 0.84, 3.6, 5.2, 6.3], "RPBE": [-0.64, 0.81, 3.9, 5.5, 6.5], "bonds_at_the_saddle": "C–C 2.09 Å", "log10_prefactor": 12.6}, {"step": "CHCHC* + CHC* → CCHCHCHC*", "times": "15/4", "rev-vdW-DF2": [-0.3, 0.87, 3.7, 5.3, 6.4], "r²SCAN+rVV10": [-0.37, 0.97, 2.6, 4.4, 5.7], "optB88-vdW": [-0.36, 0.88, 3.5, 5.2, 6.3], "RPBE": [-0.44, 0.95, 2.8, 4.6, 5.8], "bonds_at_the_saddle": "C–C 2.12 Å", "log10_prefactor": 12.9}, {"step": "CCHCHCHC* → cyclo[CCCHCHCH]*", "times": "15/4", "rev-vdW-DF2": [-0.64, 0.34, 9.3, 10.0, 10.4], "r²SCAN+rVV10": [-0.59, 0.44, 8.2, 9.1, 9.6], "optB88-vdW": [-0.51, 0.4, 8.7, 9.4, 10.0], "RPBE": [-0.65, 0.3, 9.8, 10.3, 10.7], "bonds_at_the_saddle": "C–C 2.25 Å", "log10_prefactor": 13.0}, {"step": "cyclo[CCCHCHCH]* + H* → cyclo[CCHCHCHCH]*", "times": "19/4", "rev-vdW-DF2": [0.02, 1.0, 2.6, 4.5, 5.8], "r²SCAN+rVV10": [0.03, 0.97, 2.9, 4.7, 6.0], "optB88-vdW": [-0.04, 1.03, 2.3, 4.2, 5.6], "RPBE": [-0.32, 0.94, 3.1, 4.9, 6.2], "bonds_at_the_saddle": "C–H 1.59 Å", "log10_prefactor": 13.2}, {"step": "cyclo[CCHCHCHCH]* + H* → (Cp)*", "times": "19/4", "rev-vdW-DF2": [-0.28, 0.95, 3.2, 4.9, 6.1], "r²SCAN+rVV10": [-0.3, 0.99, 2.8, 4.5, 5.8], "optB88-vdW": [-0.25, 1.07, 1.9, 3.8, 5.2], "RPBE": [-0.3, 1.12, 1.4, 3.4, 4.9], "bonds_at_the_saddle": "C–H 1.67 Å", "log10_prefactor": 13.2}, {"step": "Al(CH3)* + (Cp)* → Al(CH3)(Cp)*", "times": "19/4", "note": "Its lowest proposed path had no saddle. Any further barrier is the height of a pose on that path over the lowest one.", "rev-vdW-DF2": [0.25, 0.25, 9.6, 10.1, 10.5], "r²SCAN+rVV10": [0.31, 0.31, 8.9, 9.5, 10.0], "optB88-vdW": [0.24, 0.24, 9.7, 10.2, 10.6], "RPBE": [0.41, 0.41, 7.9, 8.7, 9.3], "log10_prefactor": 12.3}, {"step": "Al(CH3)(Cp)* + CH3* → Al(CH3)2(Cp)*", "times": "19/4", "rev-vdW-DF2": [0.05, 0.05, 10.5, 10.6, 10.7], "r²SCAN+rVV10": [-0.04, 0.0, 11.4, 11.3, 11.3], "optB88-vdW": [0.08, 0.08, 10.2, 10.4, 10.5], "RPBE": [0.28, 0.28, 8.2, 8.7, 9.0], "bonds_at_the_saddle": "Al–C 2.35 Å", "log10_prefactor": 11.1}, {"step": "Al(CH3)2(Cp)* → Al(CH3)2Cp(g)", "times": "19/4", "rev-vdW-DF2": [1.44, 1.44, 4.2, 6.7, 8.5], "r²SCAN+rVV10": [1.59, 1.59, 2.7, 5.5, 7.4], "optB88-vdW": [1.38, 1.38, 4.9, 7.3, 9.0], "RPBE": [0.12, 0.12, 13.0, 13.1, 13.1], "log10_prefactor": 19.4}, {"step": "2 H* → H2*", "times": "71/4", "values": "as above"}, {"step": "H2* → H2(g)", "times": "71/4", "values": "as above"}]}]}, "competing_reactions": {"fastest_steps_of_each_reactant_and_ligand": {"Zr(CH3)2Cp2*": [{"step": "Zr(CH3)2Cp2* → Zr(CH3)2Cp2(g)", "rev-vdW-DF2": [0.76, 0.76, 11.0, 12.2, 13.0], "r²SCAN+rVV10": [0.85, 0.85, 9.9, 11.3, 12.3], "optB88-vdW": [0.83, 0.83, 10.2, 11.5, 12.4], "RPBE": [-0.2, 0.0, 13.0, 13.1, 13.1], "log10_prefactor": 18.8}, {"step": "Zr(CH3)2Cp2* → Zr(CH3)Cp2* + CH3*", "values": "as above"}, {"step": "Zr(CH3)2Cp2* → Zr(cyclo[CCHCHCHCH])(CH3)2(Cp)* + H*", "rev-vdW-DF2": [-0.36, 0.75, 6.2, 7.3, 8.1], "r²SCAN+rVV10": [-0.34, 0.85, 5.2, 6.5, 7.4], "optB88-vdW": [-0.39, 0.8, 5.7, 6.9, 7.7], "RPBE": [-0.06, 1.13, 2.2, 4.0, 5.3], "bonds_at_the_saddle": "C–H 1.42 Å", "log10_prefactor": 13.9}], "Al(CH3)3*": [{"step": "Al(CH3)3* → Al(CH3)2* + CH3*", "note": "In DFT further bonds parted beyond its top.", "rev-vdW-DF2": [0.03, 0.03, 12.6, 12.6, 12.7], "r²SCAN+rVV10": [0.13, 0.13, 12.4, 12.4, 12.5], "optB88-vdW": [0.02, 0.02, 12.6, 12.6, 12.7], "RPBE": [-0.11, 0.01, 12.7, 12.7, 12.7], "bonds_at_the_saddle": "Al–C 2.56 Å", "log10_prefactor": 12.9}, {"step": "Al(CH3)3* → Al(CH3)3(g)", "rev-vdW-DF2": [1.23, 1.23, 5.9, 8.0, 9.4], "r²SCAN+rVV10": [1.44, 1.44, 3.6, 6.1, 7.8], "optB88-vdW": [1.17, 1.17, 6.4, 8.4, 9.8], "RPBE": [0.35, 0.35, 13.0, 13.1, 13.1], "log10_prefactor": 18.8}], "CH3*": [{"step": "CH3* → CH2* + H*", "values": "as above"}, {"step": "CH3* → CH3(g)", "rev-vdW-DF2": [2.19, 2.19, -6.6, -2.8, -0.2], "r²SCAN+rVV10": [2.03, 2.03, -5.0, -1.5, 1.0], "optB88-vdW": [2.19, 2.19, -6.7, -2.8, -0.2], "RPBE": [1.84, 1.84, -3.0, 0.2, 2.4], "log10_prefactor": 16.4}], "(Cp)*": [{"step": "(Cp)* → cyclo[CCHCHCHCH]* + H*", "rev-vdW-DF2": [0.28, 1.22, 1.5, 3.5, 4.9], "r²SCAN+rVV10": [0.3, 1.29, 0.8, 2.9, 4.4], "optB88-vdW": [0.25, 1.32, 0.5, 2.7, 4.2], "RPBE": [0.3, 1.41, -0.5, 1.8, 3.4], "bonds_at_the_saddle": "C–H 1.67 Å", "log10_prefactor": 14.2}]}, "the_precursor_alone": {"about": "One dose and purge of the precursor on the clean face at 400 °C, in rev-vdW-DF2's simulation.", "gases_given_off_less_taken_up_per_nm2": {"H2(g)": 3.7, "Zr(CH3)2Cp2(g)": -0.82}, "left_on_each_nm2": {"C*": 0.93, "Zr(cyclo[CCHCHCHCH])*": 0.5, "C2*": 0.43, "cyclo[CCCHCHCH]*": 0.4, "CCHCHCC*": 0.37, "Zr(Cp)*": 0.32}, "one_of_its_routes": "Zr(CH3)2Cp2(g) → Zr(Cp)* + cyclo[CCCHCHCH]* + 4 H2(g) + 2 C*", "steps": [{"step": "Zr(CH3)2Cp2(g) → Zr(CH3)2Cp2*", "values": "as above"}, {"step": "Zr(CH3)2Cp2* → Zr(CH3)Cp2* + CH3*", "values": "as above"}, {"step": "Zr(CH3)Cp2* → ZrCp2* + CH3*", "values": "as above"}, {"step": "ZrCp2* → Zr(Cp)* + (Cp)*", "values": "as above"}, {"step": "(Cp)* → cyclo[CCHCHCHCH]* + H*", "values": "as above"}, {"step": "cyclo[CCHCHCHCH]* → cyclo[CCCHCHCH]* + H*", "values": "as above"}, {"step": "CH3* → CH2* + H*", "times": "2", "values": "as above"}, {"step": "CH2* → CH* + H*", "times": "2", "values": "as above"}, {"step": "CH* → C* + H*", "times": "2", "rev-vdW-DF2": [0.66, 1.62, -3.1, -0.2, 1.7], "r²SCAN+rVV10": [0.78, 1.88, -5.8, -2.5, -0.2], "optB88-vdW": [0.62, 1.62, -3.0, -0.2, 1.8], "RPBE": [0.76, 1.75, -4.4, -1.4, 0.8], "bonds_at_the_saddle": "C–H 1.59 Å", "log10_prefactor": 14.0}, {"step": "2 H* → H2*", "times": "4", "values": "as above"}, {"step": "H2* → H2(g)", "times": "4", "values": "as above"}]}, "by_thermodynamics": {"about": "Each reactant's most favourable overall reaction by itself or with the film, whatever its rate, among the calculated solids and this network's gases, by rev-vdW-DF2's free energy at 300 °C.", "Zr(CH3)2Cp2": {"reaction": "44/13 ZrAl3(s) + Zr(CH3)2Cp2(g) → 33/13 Al4C3(s) + 57/13 ZrC(s) + 8 H2(g)", "electronic energy, and free energy at 200, 300 and 400 °C with each gas at 1 bar, in eV": {"rev-vdW-DF2": [-3.85, -8.98, -9.66, -10.37], "r²SCAN+rVV10": [-4.11, -9.24, -9.92, -10.63], "optB88-vdW": [-5.34, -10.47, -11.15, -11.86], "RPBE": [0.51, -4.62, -5.3, -6.01]}, "agreement": "The functionals agree on the sign at 300 °C, where they differ by up to 5.85 eV, or 65% of its mean size."}, "Al(CH3)3": {"reaction": "9/13 ZrAl3(s) + Al(CH3)3(g) → 10/13 Al4C3(s) + 9/13 ZrC(s) + 9/2 H2(g)", "electronic energy, and free energy at 200, 300 and 400 °C with each gas at 1 bar, in eV": {"rev-vdW-DF2": [0.05, -2.14, -2.42, -2.72], "r²SCAN+rVV10": [0.12, -2.06, -2.35, -2.65], "optB88-vdW": [-0.24, -2.43, -2.71, -3.01], "RPBE": [1.48, -0.71, -0.99, -1.29]}, "agreement": "The functionals agree on the sign at 300 °C, where they differ by up to 1.72 eV, or 81% of its mean size."}}, "decomposition_in_the_gas": {"method": "Single points in Gaussian bases in our DFT code, on PBE0-D3(BJ) structures, for the single steps that a search with the learned potential OrbMol-v2 found likeliest. Saddles have transition-state theory's rates, and bonds that break without one a ceiling, from rejoining at every collision. The rates are for 10 Pa of the vapour in 100 Pa of N2, and are forward ones alone, so less is lost where the products rejoin. Surfaces, chains and routes of several steps aren't counted, and can be far faster. Against 5 measured rates of silanes' and aluminium alkyls' eliminations at high pressure, the rates were off by a mean factor of 18.1 in ωB97M-V, 19.8 in PBE0-D3(BJ) and 86.0 in r²SCAN-D4. As free-energy barriers, in ωB97M-V, 8 differences between them of over 0.2 eV (0.68 on average) were 29% off, and 100% had the right sign. So ωB97M-V missed our pass mark (tenfold, with differences under 50% off and 85% right in sign). No transition metal's rate was checked, nor the slowing at low pressure. These rates aren't in the simulation.", "Zr(CH3)2Cp2": {"fastest_at_400_°C": "Zr(CH3)2Cp2 → Zr(CH2)Cp2 + CH4", "doubts": ["Some of these results are doubtful; see the notes after them."], "log10 of the calculated channels' forward rate per second at 200, 300 and 400 °C": {"ωB97M-V": [-6.9, -3.5, -1.0], "PBE0-D3(BJ)": [-4.8, -1.8, 0.4], "r²SCAN-D4": [-4.4, -1.5, 0.7], "ωB97M(2)": [-5.5, -2.4, -0.2]}, "notes_on_the_results": {"doubts": ["The total lacks Zr(CH3)2Cp2 → ZrCp2 + C2H6, which has no rate but may be faster."]}}, "Al(CH3)3": {"fastest_at_400_°C": "Al(CH3)3 → Al(CH3)2 + CH3", "log10 of a ceiling on the calculated channels' forward rate per second at 200, 300 and 400 °C": {"ωB97M-V": [-21.6, -14.8, -9.9], "PBE0-D3(BJ)": [-18.9, -12.6, -8.1], "r²SCAN-D4": [-17.6, -11.4, -7.1], "ωB97M(2)": [-21.1, -14.3, -9.6], "CCSD(T)": [-20.3, -13.7, -9.0]}}}}, "simulated_growth": {"about": "Simulated every 25 °C. Growth is the metal's atoms a nm² in the last cycle, and counts from 0.15. It's unlimited, as in chemical vapour deposition, if it's over 30 or if a dose of the precursor by itself still deposits over a quarter as much after 200 to 1,900 s of it, on the shared steps, which lack any traps or routes that this cycle's add. That deposit may then still be changing, by tenfold or more. What one reactant deposits otherwise is named at about that share, and etching is a net loss of the metal. Such rates assume an endless supply of gas. Self-limited growth needn't be saturated, since the cycle may clear the residues that stop a reactant by itself. A window is where growth is self-limited, the metal's share of the deposit is within 9 at.% of the film's, the precursor doesn't go on depositing with its residues, and no foreign solid is named. One is named only if it's favoured at the end of every dose (in unlimited growth, of the precursor's), among the elements and the incomplete set of compounds, nearly all binary, that were calculated. The face also has to hold over one atom a nm² of each of its foreign elements, even if only in whole ligands, so a solid may be favoured within a window too. Of several, the one that gains most for each of its atoms is named, though another may be more stable. All four functionals put every checked deposition from a halide, a carbonyl or RuO4 too far uphill, by about half of its enthalpy's mean size, so a lack of growth, or etching, may be false even where they agree.", "doubt": "The precursor's carbon has no sink in the model's main runs, so any that stays shuts the face, and limits the growth by assumption. A lack of deposition by the precursor alone, or a window's upper end, is therefore no sign that it's stable. In the other limit, if its carbon can also become graphite with no barrier, which may be too easy, the precursor alone first goes on depositing at 500 °C in rev-vdW-DF2. Only bare C atoms and chains become graphite, so any other fragments can jam the face, and delay that by over 100 K.", "rev-vdW-DF2": {"outcomes": {"50 to 100 °C": "no growth of ZrAl3, with solid ZrC favoured", "125 to 300 °C": "no growth of ZrAl3, with solid C favoured", "325 °C": "no growth of ZrAl3, with solid C favoured; the co-reactant by itself, from the clean face, goes on depositing its own metal", "350 to 650 °C": "the cycles deposit an excess of the co-reactant's metal, with solid C favoured; the co-reactant by itself, from the clean face, goes on depositing its own metal"}, "°C": [100, 150, 200, 250, 300, 350, 400], "Zr in a cycle": [0, 0, 0, 0, 0, 0, 0], "Al in a cycle": [0, 0, 0, 0, 0.072, 1.1, 12], "Zr from the precursor alone, with no sink for its carbon": [0, 0, 0, 0, 0, 0, 0], "Zr from the precursor alone, if its residues can form solids, and its carbon graphite, with no barrier": [0, 0, 0, 0, 0, 0, 0], "atoms from Al(CH3)3 alone, in one dose after a long exposure of the clean face": [0, 0, 0, 0, 0.059, 1.0, 11], "C left in broken ligands by its first dose": [1.0, 3.5, 5.2, 5.2, 5.5, 6.9, 8.2], "at_325_°C_where_the_cycles_give_no_growth": {"left_on_each_nm2": {"Al*": 10, "cyclo[CCCHCHCH]*": 3.0, "CCHCHCC*": 0.36, "CHCHC*": 0.33}, "most_limiting_step": "The face is still slowly filling with C, of which the doses remove less than they bring."}}, "r²SCAN+rVV10": {"outcomes": {"50 to 150 °C": "no growth of ZrAl3, with solid ZrC favoured", "175 to 250 °C": "no growth of ZrAl3, with solid C favoured", "275 to 300 °C": "no growth of ZrAl3, with solid C favoured; the co-reactant by itself, from the clean face, goes on depositing its own metal", "325 to 650 °C": "the cycles deposit an excess of the co-reactant's metal, with solid C favoured; the co-reactant by itself, from the clean face, goes on depositing its own metal"}, "°C": [100, 150, 200, 250, 300, 350, 400], "Zr in a cycle": [0, 0, 0, 0, 0, 0, 0], "Al in a cycle": [0, 0, 0, 0.05, 0.81, 9.2, 74], "Zr from the precursor alone, with no sink for its carbon": [0, 0, 0, 0, 0, 0, 0], "Zr from the precursor alone, if its residues can form solids, and its carbon graphite, with no barrier": [0, 0, 0, 0, 0, 0, 0], "atoms from Al(CH3)3 alone, in one dose after a long exposure of the clean face": [0, 0, 0, 0.042, 0.79, 9.2, 74], "C left in broken ligands by its first dose": [0.16, 4.3, 5.9, 6.2, 6.3, 6.7, 7.4], "at_300_°C_where_the_cycles_give_no_growth": {"left_on_each_nm2": {"Al*": 6.2, "cyclo[CCCHCHCH]*": 2.4, "Al(CH3)*": 1.4, "CHCHC*": 1.4}}}, "optB88-vdW": {"outcomes": {"50 to 150 °C": "no growth of ZrAl3, with solid ZrC favoured", "175 to 300 °C": "no growth of ZrAl3, with solid C favoured", "325 to 350 °C": "no growth of ZrAl3, with solid C favoured; the co-reactant by itself, from the clean face, goes on depositing its own metal", "375 to 650 °C": "the cycles deposit an excess of the co-reactant's metal, with solid C favoured; the co-reactant by itself, from the clean face, goes on depositing its own metal"}, "°C": [100, 150, 200, 250, 300, 350, 400], "Zr in a cycle": [0, 0, 0, 0, 0, 0, 0], "Al in a cycle": [0, 0, 0, 0, 0.042, 0.93, 8.7], "Zr from the precursor alone, with no sink for its carbon": [0, 0, 0, 0, 0, 0, 0], "Zr from the precursor alone, if its residues can form solids, and its carbon graphite, with no barrier": [0, 0, 0, 0, 0, 0, 0], "atoms from Al(CH3)3 alone, in one dose after a long exposure of the clean face": [0, 0, 0, 0, 0.057, 0.96, 9.3], "still_changing_in_the_last_cycle": "300 °C", "C left in broken ligands by its first dose": [0.1, 2.2, 5.0, 6.0, 6.3, 6.7, 8.0], "at_350_°C_where_the_cycles_give_no_growth": {"left_on_each_nm2": {"Al*": 13, "C*": 1.9, "CCHCHCC*": 0.86, "cyclo[CCCHCHCH]*": 0.78}, "most_limiting_step": "Zr(cyclo[CCHCHCHCH])* → Zr* + cyclo[CCHCHCHCH]*, in the dose and purge of Al(CH3)3. Its barrier on the bare face is 2.25 eV. Made ten times faster both ways, it raises the growth a few cycles later from 4.4e-05 to 0.00043, the most of 28 tried that pile up no residue. Over the last 20 of 200 more cycles the mean growth is 0.00038 with that haste, and 4.3e-05 without. It makes a bare adatom, which real growth may not need."}}, "RPBE": {"outcomes": {"50 to 150 °C": "no growth of ZrAl3", "175 to 250 °C": "no growth of ZrAl3, with solid C favoured", "275 to 300 °C": "no growth of ZrAl3; the co-reactant by itself, from the clean face, goes on depositing its own metal", "325 to 650 °C": "the cycles deposit an excess of the co-reactant's metal; the co-reactant by itself, from the clean face, goes on depositing its own metal"}, "°C": [100, 150, 200, 250, 300, 350, 400], "Zr in a cycle": [0, 0, 0, 0, 0, 0, 0], "Al in a cycle": [0, 0, 0, 0.012, 0.85, 7.3, 49], "Zr from the precursor alone, with no sink for its carbon": [0, 0, 0, 0, 0, 0, 0], "Zr from the precursor alone, if its residues can form solids, and its carbon graphite, with no barrier": [0, 0, 0, 0, 0, 0, 0], "atoms from Al(CH3)3 alone, in one dose after a long exposure of the clean face": [0, 0, 0, 0.062, 0.84, 7.3, 49], "still_changing_in_the_last_cycle": "250 °C", "C left in broken ligands by its first dose": [0, 0, 0, 0, 0, 0, 0], "at_300_°C_where_the_cycles_give_no_growth": {"left_on_each_nm2": {"Al*": 12, "CH*": 0.16, "CH2*": 0.16}}}, "rev-vdW-DF2, if every adsorbate crowds every other": {"50 to 125 °C": "no growth of ZrAl3, with solid ZrC favoured", "150 to 250 °C": "no growth of ZrAl3, with solid C favoured", "275 to 300 °C": "no growth of ZrAl3, with solid C favoured; the co-reactant by itself, from the clean face, goes on depositing its own metal", "325 to 650 °C": "the cycles deposit an excess of the co-reactant's metal, with solid C favoured; the co-reactant by itself, from the clean face, goes on depositing its own metal"}}, "one_simulated_cycle": {"about": "Cycle 100 of rev-vdW-DF2's simulation at 400 °C, on each nm². Only the largest amounts are given.", "doses": [{"dose": "Zr(CH3)2Cp2", "gases_given_off_less_taken_up": {"C2H2(g)": 0.4, "H2(g)": 0.13}, "left_after_its_purge": {"Al*": 10, "CCHCHCC*": 1.6, "cyclo[CCCHCHCH]*": 0.92, "C*": 0.76, "C2*": 0.57, "CHCHC*": 0.13}, "change_in_solids": {"Al(s)": 0.033}}, {"dose": "Al(CH3)3", "gases_given_off_less_taken_up": {"H2(g)": 26, "Al(CH3)3(g)": -13, "CH3(g)": 11, "C2H2(g)": 9.5, "Al(CH3)2Cp(g)": 0.72, "AlCp(g)": 0.59, "CH4(g)": 0.11}, "left_after_its_purge": {"Al*": 10, "CCHCHCC*": 1.4, "cyclo[CCCHCHCH]*": 1.4, "C*": 0.59, "C2*": 0.35, "CHCHC*": 0.18}, "change_in_solids": {"Al(s)": 12}}]}, "simulated_window_up_to_400_°C": {"rev-vdW-DF2": "none", "r²SCAN+rVV10": "none", "optB88-vdW": "none", "RPBE": "none", "agreement": "No functional has one.", "rev-vdW-DF2, if every adsorbate crowds every other": "none"}}